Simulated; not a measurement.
{"material": "amorphous Hf₈₁Y₁₂Ti₇ oxide", "family": "amorphous high-κ oxides", "design": {"base": "Hf", "second": "Y", "second_percent": 12, "third": "Ti", "third_percent": 7, "fourth": null, "fourth_percent": 0, "nitrogen": 0}, "nominal_atomic_percent": {"Hf": 27.55, "O": 65.99, "Ti": 2.38, "Y": 4.08}, "method": "One cell of this glass, which learned potentials quenched from the melt and DFT then relaxed. One cell's values scatter about the glass's. Springs kept the hot anions from pairing. So fast a quench leaves more disorder than a real glass has, and the composition may really crystallise or unmix. VASP then calculated the cells in r²SCAN+rVV10 at one k-point, without spin. A cell counts as relaxed if no force is over 0.15 eV/Å. A learned potential proposes how the ions follow a strain or a field, and directions in which it slides are pinned. That can leave one cell's modulus a fifth too high. The moduli are Voigt's averages, an upper bound. Neighbours are counted within 1.32 times the cation's usual distance to its three nearest anions, and their means are over the cations. The mean bond length averages each kind of bond's median. The formation energy is from the elements' crystals and molecules, whose runs had their own cutoff and k-meshes, with no correction. The electrons' responses are plain r²SCAN's. The spectrum is of independent electrons on a finer mesh, with the empty bands raised by HSE06's shift. Tauc's line is fitted where α is 30,000 to 200,000 per cm, and no gap is given where it ends well below the cells' lowest transitions. The index is at 633 nm, from ε∞ in a finite field, with that spectrum's dispersion.", "check_against_measurements": {"summary": "Against measurements on dense films and bulk glasses of oxides and oxynitrides, this method's mean error, and its root-mean-square error in a change, were: density 1% low and 5% (45 cases); Young's modulus 18% low and 21% (29 cases); index 1% high and 3% (34 cases); dielectric constant κ 3% low and 37% (76 cases); Tauc gap 13% low and 23% (31 cases, and 1 with no value). Over amorphous materials of all sorts, they were 1% high and 2% for 50 bond lengths, and 1% high and 13% for 53 coordination numbers. No formation energy or thermal conductivity was compared.", "properties": {"density": {"bar": "met", "least_change_taken_as_resolved": "12%"}, "Young's modulus": {"bar": "missed, with an error in a change of 21% (23% among films), against a bar of 11% and 64% for predicting no change", "least_change_taken_as_resolved": "26%"}, "refractive index": {"bar": "missed, with an error in a change of 4.1% among films, against a bar of 3.5% and 19% for predicting no change", "least_change_taken_as_resolved": "7%"}, "dielectric constant κ": {"bar": "missed, with an error in a change of 37% (45% among films), against a bar of 15% and 90% for predicting no change", "least_change_taken_as_resolved": "57%"}, "Tauc gap": {"bar": "missed, with an error in a change of 23%, against a bar of 9% and 39% for predicting no change", "least_change_taken_as_resolved": "26%"}, "mean bond length": {"bar": "missed, with an error in a change of 2.7% among films, against a bar of 2% and 22% for predicting no change", "least_change_taken_as_resolved": "4%"}, "mean coordination number": {"bar": "missed, with an error in a change of 13% (15% among films), against a bar of 10% and 69% for predicting no change", "least_change_taken_as_resolved": "17%"}}}, "atoms_in_the_cell": {"Hf": 27, "O": 66, "Ti": 3, "Y": 4}, "density_g_per_cm3": 8.772, "youngs_modulus_gpa": 158.901, "mean_coordination": 6.529, "mean_bond_length_angstrom": 2.124, "formation_energy_ev_per_atom": -3.713, "static_dielectric_constant": 19.931, "refractive_index": 2.133, "tauc_gap_ev": 4.272, "bulk_modulus_gpa": 135.172, "shear_modulus_gpa": 60.925, "electronic_dielectric_constant": 4.409, "hse06_gap_between_levels_at_gamma_ev": 4.457, "failures": [], "structure_from_the_learned_potential": {"cubic_cell_side_angstrom": 10.664, "positions_angstrom": {"Hf": [[4.669, 4.515, 9.78], [3.249, 9.962, 1.655], [0.919, 6.529, 2.017], [3.759, 1.873, 4.237], [5.716, 4.457, 3.801], [7.577, 5.618, 7.937], [5.233, 7.637, 7.152], [0.321, 8.305, 6.34], [5.755, 9.532, 3.64], [0.514, 1.465, 4.238], [9.096, 4.262, 2.112], [8.751, 3.378, 5.609], [7.984, 8.883, 8.725], [9.285, 9.251, 3.584], [3.453, 7.413, 4.202], [5.121, 2.099, 1.391], [3.415, 6.985, 0.35], [2.114, 5.741, 7.557], [7.131, 0.355, 6.39], [10.626, 0.872, 7.726], [4.905, 2.657, 7.209], [1.465, 9.224, 9.486], [3.192, 9.994, 6.059], [10.076, 6.853, 9.777], [10.051, 3.698, 9.39], [8.049, 6.509, 4.635], [7.663, 1.42, 3.105]], "O": [[6.866, 6.747, 6.257], [5.176, 6.008, 0.505], [7.526, 10.35, 4.433], [7.351, 2.022, 5.185], [6.012, 3.22, 10.543], [6.882, 3.27, 2.585], [3.981, 9.242, 7.819], [7.394, 8.117, 3.368], [1.143, 7.652, 8.181], [0.874, 2.71, 8.116], [6.916, 1.087, 1.208], [5.879, 4.418, 8.089], [5.062, 6.307, 3.625], [4.689, 3.396, 5.313], [6.604, 9.248, 7.135], [9.007, 3.071, 0.525], [4.276, 3.449, 2.764], [0.562, 5.275, 8.948], [4.916, 8.609, 5.308], [7.737, 5.671, 2.707], [7.183, 4.633, 5.18], [1.492, 0.644, 9.36], [3.67, 6.569, 6.345], [1.172, 7.499, 0.069], [9.057, 7.307, 7.946], [9.637, 5.103, 4.881], [5.302, 8.856, 1.83], [9.085, 0.118, 2.29], [1.288, 10.009, 7.256], [2.06, 8.506, 5.311], [10.019, 5.752, 0.881], [10.624, 10.196, 4.71], [10.188, 1.939, 6.012], [8.82, 3.923, 7.55], [1.801, 4.251, 6.247], [5.546, 0.955, 3.288], [10.298, 7.842, 2.726], [2.035, 6.041, 3.836], [3.533, 3.054, 0.073], [8.606, 5.294, 9.608], [3.399, 3.704, 8.256], [3.646, 9.764, 3.726], [8.838, 10.458, 7.344], [1.435, 10.001, 0.881], [10.117, 9.464, 9.435], [0.785, 6.403, 6.078], [3.219, 1.284, 2.307], [3.522, 6.221, 9.111], [8.34, 7.948, 10.541], [6.614, 1.77, 7.767], [6.49, 10.238, 9.515], [2.263, 0.932, 5.287], [2.44, 5.423, 1.052], [6.446, 7.207, 8.769], [3.98, 1.242, 8.501], [3.493, 8.965, 10.287], [4.803, 0.808, 5.914], [2.787, 7.849, 2.19], [0.331, 4.63, 2.784], [0.956, 2.891, 10.59], [1.915, 3.05, 4.096], [4.412, 0.461, 0.33], [9.496, 1.596, 9.247], [9.27, 7.978, 5.288], [0.639, 1.654, 2.304], [9.302, 2.688, 3.603]], "Ti": [[4.667, 10.347, 9.344], [2.275, 2.361, 9.293], [0.973, 4.896, 4.826]], "Y": [[2.066, 3.353, 1.853], [10.497, 0.794, 0.591], [6.864, 7.254, 1.311], [7.404, 1.735, 9.89]]}}, "structure_relaxed_by_dft": {"cubic_cell_side_angstrom": 10.646, "positions_angstrom": {"Hf": [[4.644, 4.51, 9.785], [3.236, 9.947, 1.652], [0.926, 6.509, 2.006], [3.749, 1.868, 4.232], [5.715, 4.449, 3.785], [7.565, 5.605, 7.912], [5.216, 7.616, 7.162], [0.308, 8.289, 6.334], [5.738, 9.499, 3.627], [0.503, 1.453, 4.236], [9.077, 4.253, 2.115], [8.731, 3.367, 5.598], [7.993, 8.879, 8.683], [9.265, 9.228, 3.59], [3.444, 7.398, 4.199], [5.113, 2.09, 1.394], [3.432, 6.992, 0.364], [2.112, 5.733, 7.551], [7.077, 0.353, 6.374], [10.606, 0.86, 7.72], [4.898, 2.691, 7.199], [1.476, 9.209, 9.462], [3.184, 9.97, 6.054], [10.069, 6.847, 9.756], [10.026, 3.701, 9.376], [8.012, 6.501, 4.621], [7.653, 1.408, 3.097]], "O": [[6.849, 6.745, 6.254], [5.18, 5.991, 0.514], [7.503, 10.321, 4.425], [7.333, 2.013, 5.166], [5.999, 3.216, 10.53], [6.885, 3.257, 2.579], [3.971, 9.221, 7.825], [7.383, 8.107, 3.345], [1.138, 7.631, 8.167], [0.865, 2.701, 8.089], [6.919, 1.071, 1.198], [5.854, 4.422, 8.084], [5.083, 6.313, 3.647], [4.693, 3.386, 5.301], [6.585, 9.223, 7.126], [8.99, 3.071, 0.528], [4.274, 3.443, 2.76], [0.565, 5.261, 8.929], [4.888, 8.595, 5.317], [7.698, 5.649, 2.699], [7.158, 4.623, 5.195], [1.502, 0.647, 9.347], [3.659, 6.545, 6.333], [1.176, 7.49, 0.066], [9.063, 7.299, 7.919], [9.596, 5.099, 4.868], [5.274, 8.816, 1.813], [9.09, 0.122, 2.31], [1.299, 9.988, 7.245], [2.062, 8.474, 5.311], [9.993, 5.741, 0.884], [10.61, 10.16, 4.73], [10.169, 1.934, 6.007], [8.791, 3.903, 7.546], [1.801, 4.238, 6.236], [5.536, 0.941, 3.273], [10.289, 7.818, 2.735], [2.052, 6.012, 3.82], [3.528, 3.036, 0.081], [8.591, 5.295, 9.587], [3.371, 3.726, 8.253], [3.642, 9.735, 3.713], [8.8, 10.462, 7.321], [1.427, 9.981, 0.869], [10.107, 9.477, 9.373], [0.772, 6.388, 6.058], [3.215, 1.28, 2.305], [3.532, 6.236, 9.095], [8.36, 7.959, 10.507], [6.597, 1.788, 7.744], [6.478, 10.23, 9.485], [2.255, 0.907, 5.254], [2.45, 5.415, 1.036], [6.451, 7.183, 8.765], [3.978, 1.258, 8.48], [3.484, 8.96, 10.277], [4.796, 0.797, 5.901], [2.765, 7.837, 2.189], [0.333, 4.622, 2.785], [0.95, 2.901, 10.563], [1.912, 3.028, 4.095], [4.412, 0.458, 0.329], [9.486, 1.593, 9.239], [9.243, 7.954, 5.278], [0.643, 1.653, 2.3], [9.294, 2.679, 3.603]], "Ti": [[4.659, 10.343, 9.32], [2.26, 2.368, 9.275], [0.967, 4.899, 4.823]], "Y": [[2.062, 3.347, 1.858], [10.483, 0.803, 0.588], [6.875, 7.238, 1.281], [7.393, 1.735, 9.863]]}}, "run_times": ["melt and quench on the learned potential PET-MAD-S 1.6 (with VASP's single points, to correct its pressure), 6 runs (97 to 100 atoms): 8,272 to 15,215 s each on 4 vCPUs (AMD EPYC).", "r²SCAN+rVV10 relaxation in VASP, 6 runs (97 to 100 atoms): 273 to 1,147 s each on 16 vCPUs (AMD EPYC, Intel Xeon).", "r²SCAN response to a field in VASP, 4 runs (100 atoms): 1,525 to 2,712 s each on 16 vCPUs (AMD EPYC).", "r²SCAN+rVV10 force constants in VASP, 4 runs (100 atoms): 681 to 1,197 s each on 16 vCPUs (AMD EPYC, Intel Xeon).", "r²SCAN+rVV10 elastic constants in VASP, 6 runs (97 to 100 atoms): 965 to 4,172 s each on 16 vCPUs (AMD EPYC, Intel Xeon).", "HSE06 levels in VASP, 4 runs (100 atoms): 257 to 417 s each on 16 vCPUs (AMD EPYC).", "r²SCAN optical spectrum in VASP, 4 runs (100 atoms): 504 to 1,034 s each on 16 vCPUs (AMD EPYC, Intel Xeon)."]}